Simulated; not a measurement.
{"series": "dissociative adsorption, as the crystal changes (reaction: PH₃(g) → PH₂* + H*; face: (11-20); cover of the other sites: none; site: two bonded surface atoms)", "what_changes": "the crystal", "about": "These values are gathered from the members' own records, and the series may have further members that aren't given here. A pair of members is compared in the methods that have both. The methods disagree on it if two put it in opposite orders, each by more than any stated margin, and it's otherwise too close to tell if one is within that margin. Signs are counted likewise. A percentage is null where the mean size is within the margin. Agreement between methods doesn't show that they're right.", "quantities": [{"quantity": "the barrier from the lowest earlier minimum on the surface to the saddle, in eV", "methods_and_checks": ["Plane-wave PAW DFT on slabs in VASP 6.6.1, with no zero-point terms. A learned potential proposed the structures, r²SCAN+rVV10 converged them, and any other method is a single point on those. This sort of step missed our check against measurements. Against 3 measured activation energies of hydrides' and HCl's sticking on Si(001) and Ge(001), with zero-point terms added and the lowest of our mechanisms for each, r²SCAN+rVV10 was off by 0.33 eV on average (98% of their mean size), and too low in each. On the same structures the error was 0.26 eV (77%) in HSE06-D3(BJ), 0.21 eV (62%) in rev-vdW-DF2, 0.19 eV (57%) in RPBE. An apparent activation energy of sticking is only a rough measure of the saddle's energy from the gas. These checks, and any counts of repeated searches, are from calculations in our DFT code, another code. On our DFT code's structures for 81 cases, VASP's barriers and energies differed from that code's by a mean 0.016 eV in r²SCAN+rVV10 (1.4% of their mean size), by 0.009 eV or less in HSE06-D3(BJ) and RPBE (under 1%), and by 0.031 eV in rev-vdW-DF2 (3%). In the 38 quickest of 64 cases that were repeated whole, r²SCAN+rVV10's values differed by a median 0.013 eV (1%). But three of those searches ended with another path or site, and had values up to fourfold, or 1.5 eV, apart. RPBE has no dispersion term, so can put a state that dispersion binds, as it does a large adsorbed molecule, far too high. The methods' agreement is therefore also counted without it."], "members": [{"member": "AlN, at two bonded surface atoms (bare Al and bare N)", "note": "In its lowest product a fragment is also bonded to a further atom of the surface, and other members may have missed such a form.", "r²SCAN+rVV10": 1.18, "HSE06-D3(BJ)": 1.2, "rev-vdW-DF2": 1.16, "RPBE": 1.11}, {"member": "GaN, at two bonded surface atoms (bare Ga and bare N)", "r²SCAN+rVV10": 1.15, "HSE06-D3(BJ)": 1.16, "rev-vdW-DF2": 1.12, "RPBE": 1.07}], "agreement": {"margin": 0.03, "all methods but RPBE": {"on_each_member's_sign": {"agree": 2, "disagree": 0}, "on_each_pair's_order": {"agree": 0, "disagree": 0, "too_close_to_tell": 1}}, "all methods": {"on_each_member's_sign": {"agree": 2, "disagree": 0}, "on_each_pair's_order": {"agree": 0, "disagree": 0, "too_close_to_tell": 1}}, "HSE06-D3(BJ) against r²SCAN+rVV10": {"on_each_member's_sign": {"agree": 2, "disagree": 0}, "on_each_pair's_order": {"agree": 0, "disagree": 0, "too_close_to_tell": 1}, "mean_difference": 0.015, "mean_absolute_difference_as_percent_of_the_mean_size": 1.3, "mean_absolute_difference_in_changes_between_members_as_percent_of_their_mean_size": 33.3}, "rev-vdW-DF2 against r²SCAN+rVV10": {"on_each_member's_sign": {"agree": 2, "disagree": 0}, "on_each_pair's_order": {"agree": 0, "disagree": 0, "too_close_to_tell": 1}, "mean_difference": -0.025, "mean_absolute_difference_as_percent_of_the_mean_size": 2.1, "mean_absolute_difference_in_changes_between_members_as_percent_of_their_mean_size": 33.3}, "RPBE against r²SCAN+rVV10": {"on_each_member's_sign": {"agree": 2, "disagree": 0}, "on_each_pair's_order": {"agree": 0, "disagree": 0, "too_close_to_tell": 1}, "mean_difference": -0.075, "mean_absolute_difference_as_percent_of_the_mean_size": 6.4, "mean_absolute_difference_in_changes_between_members_as_percent_of_their_mean_size": 33.3}}}, {"quantity": "the largest rise on the whole way from the reactants to the products, any desorption included, in eV", "methods_and_checks": ["Plane-wave PAW DFT on slabs in VASP 6.6.1, with no zero-point terms. A learned potential proposed the structures, r²SCAN+rVV10 converged them, and any other method is a single point on those. This sort of step missed our check against measurements. Against 3 measured activation energies of hydrides' and HCl's sticking on Si(001) and Ge(001), with zero-point terms added and the lowest of our mechanisms for each, r²SCAN+rVV10 was off by 0.33 eV on average (98% of their mean size), and too low in each. On the same structures the error was 0.26 eV (77%) in HSE06-D3(BJ), 0.21 eV (62%) in rev-vdW-DF2, 0.19 eV (57%) in RPBE. An apparent activation energy of sticking is only a rough measure of the saddle's energy from the gas. These checks, and any counts of repeated searches, are from calculations in our DFT code, another code. On our DFT code's structures for 81 cases, VASP's barriers and energies differed from that code's by a mean 0.016 eV in r²SCAN+rVV10 (1.4% of their mean size), by 0.009 eV or less in HSE06-D3(BJ) and RPBE (under 1%), and by 0.031 eV in rev-vdW-DF2 (3%). In the 38 quickest of 64 cases that were repeated whole, r²SCAN+rVV10's values differed by a median 0.013 eV (1%). But three of those searches ended with another path or site, and had values up to fourfold, or 1.5 eV, apart. RPBE has no dispersion term, so can put a state that dispersion binds, as it does a large adsorbed molecule, far too high. The methods' agreement is therefore also counted without it."], "members": [{"member": "AlN, at two bonded surface atoms (bare Al and bare N)", "note": "In its lowest product a fragment is also bonded to a further atom of the surface, and other members may have missed such a form.", "r²SCAN+rVV10": 1.18, "HSE06-D3(BJ)": 1.2, "rev-vdW-DF2": 1.16, "RPBE": 1.11}, {"member": "GaN, at two bonded surface atoms (bare Ga and bare N)", "r²SCAN+rVV10": 1.15, "HSE06-D3(BJ)": 1.16, "rev-vdW-DF2": 1.12, "RPBE": 1.07}], "agreement": {"margin": 0.03, "all methods but RPBE": {"on_each_member's_sign": {"agree": 2, "disagree": 0}, "on_each_pair's_order": {"agree": 0, "disagree": 0, "too_close_to_tell": 1}}, "all methods": {"on_each_member's_sign": {"agree": 2, "disagree": 0}, "on_each_pair's_order": {"agree": 0, "disagree": 0, "too_close_to_tell": 1}}, "HSE06-D3(BJ) against r²SCAN+rVV10": {"on_each_member's_sign": {"agree": 2, "disagree": 0}, "on_each_pair's_order": {"agree": 0, "disagree": 0, "too_close_to_tell": 1}, "mean_difference": 0.015, "mean_absolute_difference_as_percent_of_the_mean_size": 1.3, "mean_absolute_difference_in_changes_between_members_as_percent_of_their_mean_size": 33.3}, "rev-vdW-DF2 against r²SCAN+rVV10": {"on_each_member's_sign": {"agree": 2, "disagree": 0}, "on_each_pair's_order": {"agree": 0, "disagree": 0, "too_close_to_tell": 1}, "mean_difference": -0.025, "mean_absolute_difference_as_percent_of_the_mean_size": 2.1, "mean_absolute_difference_in_changes_between_members_as_percent_of_their_mean_size": 33.3}, "RPBE against r²SCAN+rVV10": {"on_each_member's_sign": {"agree": 2, "disagree": 0}, "on_each_pair's_order": {"agree": 0, "disagree": 0, "too_close_to_tell": 1}, "mean_difference": -0.075, "mean_absolute_difference_as_percent_of_the_mean_size": 6.4, "mean_absolute_difference_in_changes_between_members_as_percent_of_their_mean_size": 33.3}}}, {"quantity": "the saddle's energy from the gas, in eV", "methods_and_checks": ["Plane-wave PAW DFT on slabs in VASP 6.6.1, with no zero-point terms. A learned potential proposed the structures, r²SCAN+rVV10 converged them, and any other method is a single point on those. This sort of step missed our check against measurements. Against 3 measured activation energies of hydrides' and HCl's sticking on Si(001) and Ge(001), with zero-point terms added and the lowest of our mechanisms for each, r²SCAN+rVV10 was off by 0.33 eV on average (98% of their mean size), and too low in each. On the same structures the error was 0.26 eV (77%) in HSE06-D3(BJ), 0.21 eV (62%) in rev-vdW-DF2, 0.19 eV (57%) in RPBE. An apparent activation energy of sticking is only a rough measure of the saddle's energy from the gas. These checks, and any counts of repeated searches, are from calculations in our DFT code, another code. On our DFT code's structures for 81 cases, VASP's barriers and energies differed from that code's by a mean 0.016 eV in r²SCAN+rVV10 (1.4% of their mean size), by 0.009 eV or less in HSE06-D3(BJ) and RPBE (under 1%), and by 0.031 eV in rev-vdW-DF2 (3%). In the 38 quickest of 64 cases that were repeated whole, r²SCAN+rVV10's values differed by a median 0.013 eV (1%). But three of those searches ended with another path or site, and had values up to fourfold, or 1.5 eV, apart. RPBE has no dispersion term, so can put a state that dispersion binds, as it does a large adsorbed molecule, far too high. The methods' agreement is therefore also counted without it."], "members": [{"member": "AlN, at two bonded surface atoms (bare Al and bare N)", "note": "In its lowest product a fragment is also bonded to a further atom of the surface, and other members may have missed such a form.", "r²SCAN+rVV10": 0.13, "HSE06-D3(BJ)": 0.03, "rev-vdW-DF2": 0.19, "RPBE": 0.65}, {"member": "GaN, at two bonded surface atoms (bare Ga and bare N)", "r²SCAN+rVV10": 0.12, "HSE06-D3(BJ)": 0.09, "rev-vdW-DF2": 0.21, "RPBE": 0.72}], "agreement": {"margin": 0.03, "all methods but RPBE": {"on_each_member's_sign": {"agree": 1, "disagree": 0, "too_close_to_tell": 1}, "on_each_pair's_order": {"agree": 0, "disagree": 0, "too_close_to_tell": 1}}, "all methods": {"on_each_member's_sign": {"agree": 1, "disagree": 0, "too_close_to_tell": 1}, "on_each_pair's_order": {"agree": 0, "disagree": 0, "too_close_to_tell": 1}}, "HSE06-D3(BJ) against r²SCAN+rVV10": {"on_each_member's_sign": {"agree": 1, "disagree": 0, "too_close_to_tell": 1}, "on_each_pair's_order": {"agree": 0, "disagree": 0, "too_close_to_tell": 1}, "mean_difference": -0.065, "mean_absolute_difference_as_percent_of_the_mean_size": 52.0, "mean_absolute_difference_in_changes_between_members_as_percent_of_their_mean_size": null}, "rev-vdW-DF2 against r²SCAN+rVV10": {"on_each_member's_sign": {"agree": 2, "disagree": 0}, "on_each_pair's_order": {"agree": 0, "disagree": 0, "too_close_to_tell": 1}, "mean_difference": 0.075, "mean_absolute_difference_as_percent_of_the_mean_size": 60.0, "mean_absolute_difference_in_changes_between_members_as_percent_of_their_mean_size": null}, "RPBE against r²SCAN+rVV10": {"on_each_member's_sign": {"agree": 2, "disagree": 0}, "on_each_pair's_order": {"agree": 0, "disagree": 0, "too_close_to_tell": 1}, "mean_difference": 0.56, "mean_absolute_difference_as_percent_of_the_mean_size": 448.0, "mean_absolute_difference_in_changes_between_members_as_percent_of_their_mean_size": null}}}, {"quantity": "the adsorption energy, in eV", "methods_and_checks": ["Plane-wave PAW DFT on slabs in VASP 6.6.1, with no zero-point terms. A learned potential proposed the structures, r²SCAN+rVV10 converged them, and any other method is a single point on those. This sort of step missed our check against measurements. Against 3 measured activation energies of hydrides' and HCl's sticking on Si(001) and Ge(001), with zero-point terms added and the lowest of our mechanisms for each, r²SCAN+rVV10 was off by 0.33 eV on average (98% of their mean size), and too low in each. On the same structures the error was 0.26 eV (77%) in HSE06-D3(BJ), 0.21 eV (62%) in rev-vdW-DF2, 0.19 eV (57%) in RPBE. An apparent activation energy of sticking is only a rough measure of the saddle's energy from the gas. These checks, and any counts of repeated searches, are from calculations in our DFT code, another code. On our DFT code's structures for 81 cases, VASP's barriers and energies differed from that code's by a mean 0.016 eV in r²SCAN+rVV10 (1.4% of their mean size), by 0.009 eV or less in HSE06-D3(BJ) and RPBE (under 1%), and by 0.031 eV in rev-vdW-DF2 (3%). In the 38 quickest of 64 cases that were repeated whole, r²SCAN+rVV10's values differed by a median 0.013 eV (1%). But three of those searches ended with another path or site, and had values up to fourfold, or 1.5 eV, apart. RPBE has no dispersion term, so can put a state that dispersion binds, as it does a large adsorbed molecule, far too high. The methods' agreement is therefore also counted without it."], "members": [{"member": "AlN, at two bonded surface atoms (bare Al and bare N)", "note": "In its lowest product a fragment is also bonded to a further atom of the surface, and other members may have missed such a form.", "r²SCAN+rVV10": -1.05, "HSE06-D3(BJ)": -1.17, "rev-vdW-DF2": -0.97, "RPBE": -0.45}, {"member": "GaN, at two bonded surface atoms (bare Ga and bare N)", "r²SCAN+rVV10": -1.03, "HSE06-D3(BJ)": -1.07, "rev-vdW-DF2": -0.91, "RPBE": -0.36}], "agreement": {"margin": 0.03, "all methods but RPBE": {"on_each_member's_sign": {"agree": 2, "disagree": 0}, "on_each_pair's_order": {"agree": 0, "disagree": 0, "too_close_to_tell": 1}}, "all methods": {"on_each_member's_sign": {"agree": 2, "disagree": 0}, "on_each_pair's_order": {"agree": 0, "disagree": 0, "too_close_to_tell": 1}}, "HSE06-D3(BJ) against r²SCAN+rVV10": {"on_each_member's_sign": {"agree": 2, "disagree": 0}, "on_each_pair's_order": {"agree": 0, "disagree": 0, "too_close_to_tell": 1}, "mean_difference": -0.08, "mean_absolute_difference_as_percent_of_the_mean_size": 7.7, "mean_absolute_difference_in_changes_between_members_as_percent_of_their_mean_size": null}, "rev-vdW-DF2 against r²SCAN+rVV10": {"on_each_member's_sign": {"agree": 2, "disagree": 0}, "on_each_pair's_order": {"agree": 0, "disagree": 0, "too_close_to_tell": 1}, "mean_difference": 0.1, "mean_absolute_difference_as_percent_of_the_mean_size": 9.6, "mean_absolute_difference_in_changes_between_members_as_percent_of_their_mean_size": null}, "RPBE against r²SCAN+rVV10": {"on_each_member's_sign": {"agree": 2, "disagree": 0}, "on_each_pair's_order": {"agree": 0, "disagree": 0, "too_close_to_tell": 1}, "mean_difference": 0.635, "mean_absolute_difference_as_percent_of_the_mean_size": 61.1, "mean_absolute_difference_in_changes_between_members_as_percent_of_their_mean_size": null}}}, {"quantity": "the reaction energy, in eV", "methods_and_checks": ["Plane-wave PAW DFT on slabs in VASP 6.6.1, with no zero-point terms. A learned potential proposed the structures, r²SCAN+rVV10 converged them, and any other method is a single point on those. This sort of step missed our check against measurements. Against 3 measured activation energies of hydrides' and HCl's sticking on Si(001) and Ge(001), with zero-point terms added and the lowest of our mechanisms for each, r²SCAN+rVV10 was off by 0.33 eV on average (98% of their mean size), and too low in each. On the same structures the error was 0.26 eV (77%) in HSE06-D3(BJ), 0.21 eV (62%) in rev-vdW-DF2, 0.19 eV (57%) in RPBE. An apparent activation energy of sticking is only a rough measure of the saddle's energy from the gas. These checks, and any counts of repeated searches, are from calculations in our DFT code, another code. On our DFT code's structures for 81 cases, VASP's barriers and energies differed from that code's by a mean 0.016 eV in r²SCAN+rVV10 (1.4% of their mean size), by 0.009 eV or less in HSE06-D3(BJ) and RPBE (under 1%), and by 0.031 eV in rev-vdW-DF2 (3%). In the 38 quickest of 64 cases that were repeated whole, r²SCAN+rVV10's values differed by a median 0.013 eV (1%). But three of those searches ended with another path or site, and had values up to fourfold, or 1.5 eV, apart. RPBE has no dispersion term, so can put a state that dispersion binds, as it does a large adsorbed molecule, far too high. The methods' agreement is therefore also counted without it."], "members": [{"member": "AlN, at two bonded surface atoms (bare Al and bare N)", "note": "In its lowest product a fragment is also bonded to a further atom of the surface, and other members may have missed such a form.", "r²SCAN+rVV10": -1.67, "HSE06-D3(BJ)": -1.87, "rev-vdW-DF2": -1.58, "RPBE": -0.95}, {"member": "GaN, at two bonded surface atoms (bare Ga and bare N)", "r²SCAN+rVV10": -1.65, "HSE06-D3(BJ)": -1.77, "rev-vdW-DF2": -1.49, "RPBE": -0.98}], "agreement": {"margin": 0.03, "all methods but RPBE": {"on_each_member's_sign": {"agree": 2, "disagree": 0}, "on_each_pair's_order": {"agree": 0, "disagree": 0, "too_close_to_tell": 1}}, "all methods": {"on_each_member's_sign": {"agree": 2, "disagree": 0}, "on_each_pair's_order": {"agree": 0, "disagree": 0, "too_close_to_tell": 1}}, "HSE06-D3(BJ) against r²SCAN+rVV10": {"on_each_member's_sign": {"agree": 2, "disagree": 0}, "on_each_pair's_order": {"agree": 0, "disagree": 0, "too_close_to_tell": 1}, "mean_difference": -0.16, "mean_absolute_difference_as_percent_of_the_mean_size": 9.6, "mean_absolute_difference_in_changes_between_members_as_percent_of_their_mean_size": null}, "rev-vdW-DF2 against r²SCAN+rVV10": {"on_each_member's_sign": {"agree": 2, "disagree": 0}, "on_each_pair's_order": {"agree": 0, "disagree": 0, "too_close_to_tell": 1}, "mean_difference": 0.125, "mean_absolute_difference_as_percent_of_the_mean_size": 7.5, "mean_absolute_difference_in_changes_between_members_as_percent_of_their_mean_size": null}, "RPBE against r²SCAN+rVV10": {"on_each_member's_sign": {"agree": 2, "disagree": 0}, "on_each_pair's_order": {"agree": 0, "disagree": 0, "too_close_to_tell": 1}, "mean_difference": 0.695, "mean_absolute_difference_as_percent_of_the_mean_size": 41.9, "mean_absolute_difference_in_changes_between_members_as_percent_of_their_mean_size": null}}}]}